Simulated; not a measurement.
{"formula": "CsCl", "space_group": "Fm-3m", "property": "lattice thermal conductivity", "of": {"temperature_K": 300}, "method": {"name": "the phonons' Boltzmann equation with three-phonon, four-phonon and isotope scattering, and wave-like tunnelling between branches, on forces from r²SCAN+rVV10", "program": "The DFT code, phono3py 4.13 and FourPhonon 1.3, with our own scripts for the force constants", "known_error": "In our tests near 300 K, some in PBEsol, crystals that were too anharmonic for this method or had imaginary modes came out at 0.3 to 4 times the measured value."}, "notes": ["Wavevectors q are in the reciprocal axes of the conventional cell.", "The remaining notes are on the crystal's structure and ground state.", "A real form can lie above another if it is made at high pressure or temperature. DFT can also misrank two forms, as r²SCAN puts rutile above anatase, and hcp Co above bcc.", "The gap of a halide in r²SCAN+rVV10 is typically 25 to 35% too narrow, by our tests."], "caution": "Some of these results are doubtful; see the notes after them.", "values": {"conductivity_W_per_m_K": null}, "structure": {"cell": {"a": 6.923}, "sites": [["Cs", "4a", 0, 0, 0], ["Cl", "4b", 0.5, 0.5, 0.5]], "relaxed_in": "r²SCAN+rVV10", "starting_structure": "a calculated one from the Materials Project"}, "ground_state": {"method": "r²SCAN+rVV10", "program": "dft", "energy_above_hull_meV_per_atom": 39, "magnetic_order": "none"}, "notes_on_the_results": {"notes": ["The conductivity isn't settled, since in displacements as large as thermal motion's at 300 K the cubic forces are 34.7% of the harmonic ones, and we trust force constants of the lattice at rest only up to 30%. Its phonons' widths are on average 7.4% of their frequencies. The fitted force constants give no imaginary phonon.", "The solution itself came to 1.90 W/(m K), as a mean over directions. That and the figures below may be far off, and count as no values. In our tests, crystals that were too anharmonic mostly came out at 0.4 to 0.9 times their measured conductivities, but CuI at 4 times. The force constants were fitted to the forces in 72 randomly displaced supercells, with Born charges found by perturbation theory with r²SCAN.", "The heat capacity is 0.98 MJ/(m³ K). In displacements as large as classical thermal motion's, the cubic forces are 35% of the harmonic ones. The strongest bonds set that figure, which says little of a loosely held atom. Over all the modes, most of which carry little heat, the phonons' widths are on average 7.4% of their frequencies, and would be 3.6% without four-phonon scattering. Four-phonon collisions make 25% of the scattering of those that carry the heat.", "Half of the heat is carried by phonons below 34 cm⁻¹, and nine tenths below 53, in a spectrum that reaches 160 and whose widest gap runs from 76 to 107. Half is carried by free paths of over 13 nm, in modes that hold 7.6% of the heat capacity. Half is carried by phonons that are faster than 1.8 km/s, and half by those that live longer than 6.1 ps. These medians follow whichever modes still carry the heat, so more scattering can raise them.", "By frequency, in steps of 10 cm⁻¹ from zero, the shares of the heat are 7, 11, 21, 31, 17, 7 and 3%, with 2% above 70. By branch, counted from the lowest at each wavevector, they are 42, 35, 21, 0, 0 and 1%.", "These are the 8 modes with the largest shares of the heat on this mesh of 9,261 wavevectors, each with its number of equivalent wavevectors, its frequency, speed and lifetime, and their joint share: branch 3 at q = (1/21, 1/21, 1/21), ×8, 10 cm⁻¹, 2.4 km/s, 160 ps, 3.9%; branch 2 at q = (1/7, 1/21, 1/21), ×24, 10 cm⁻¹, 2.2 km/s, 29 ps, 1.2%; branch 1 at q = (5/21, 1/7, 1/21), ×48, 14 cm⁻¹, 1.9 km/s, 15 ps, 0.9%; branch 1 at q = (1/7, 1/7, 1/21), ×24, 11 cm⁻¹, 2.2 km/s, 18 ps, 0.8%; branch 3 at q = (2/21, 2/21, 2/21), ×8, 19 cm⁻¹, 2.4 km/s, 41 ps, 0.7%; branch 2 at q = (5/21, 1/21, 1/21), ×24, 13 cm⁻¹, 1.9 km/s, 24 ps, 0.7%; branch 1 at q = (1/7, 1/21, 1/21), ×24, 9 cm⁻¹, 1.8 km/s, 21 ps, 0.6%; branch 3 at q = (5/21, 1/7, 1/21), ×48, 38 cm⁻¹, 2.8 km/s, 4.7 ps, 0.6%. The modes nearest Γ also stand for the longer waves that the mesh misses, so their shares, and those of the lowest frequencies, depend on the mesh. The four-phonon rates are sampled at random, so the lifetime and share of a mode that is scattered mostly that way can be far off.", "It would be 41% higher without four-phonon scattering, the same with one isotope of each element, and 4% lower by relaxation times, which treat every collision as resisting the flow. Tunnelling between modes gives 3% of it, or 0.07 W/(m K), which is left out of the shares of the heat above. Our own correction for the longest sound waves, which phono3py's mesh samples poorly, gives 3% of the conductivity. In grains of 100 nm, whose walls scatter every phonon, it is 1.61 W/(m K), or 85% as much. That includes 0.07 W/(m K) of tunnelling, which was calculated again with the walls' scattering added to the modes' widths. Of the heat in those grains, tunnelling aside, half is carried below 35 cm⁻¹ and nine tenths below 54, and the lowest three branches carry 98%. Tunnelling isn't calculated again for the mean values without four-phonon scattering and with one isotope of each element, but is held at 0.07 W/(m K).", "By the fitted force constants, the lowest optical mode at Γ is 110 cm⁻¹, with 79% of its kinetic energy on Cl and 21% on Cs; and the lowest mode of the waves that double the cell, at X, is 24 cm⁻¹, moving the atoms mostly across the wavevector, with 78% of its kinetic energy on Cs and 22% on Cl. Under 40 cm⁻¹ the fit can be off by tens of cm⁻¹, and can hide a weak instability. A mode can be low because its atoms are heavy, so these shares needn't show which atom is held most loosely.", "At 300 K its phonons are strongly damped. Heat then also shifts their frequencies, which is left out, and can change the value by a third or more.", "A separate calculation of its harmonic spectrum, by frozen waves, found no imaginary mode at its own wavevectors.", "The remaining notes are on the crystal's structure and ground state.", "The crystal lies 39 meV per atom above another structure of this formula, a measured one (COD 9008789) in space group Pm-3m."]}, "run_times": {"this_property": ["Drawing of randomly displaced supercells: 1 s on 4 vCPUs (AMD EPYC).", "r²SCAN+rVV10 single point, 68 runs: from 7 s (18 atoms, 4 k-points) to 30 s (32 atoms, 4 k-points) on 4 vCPUs, summing to 17 min.", "r²SCAN+rVV10 single point, 8 runs: from 7 s (28 atoms, 6 k-points) to 10 s (28 atoms, 2×2×2 k-mesh) on 16 vCPUs (AMD EPYC), summing to 67 s.", "r²SCAN DFPT permittivity and Born charges with their ground state (2 atoms, 5×5×5 k-mesh, further k-points of its own for the field's response): 8 s on 4 vCPUs (AMD EPYC).", "phono3py and FourPhonon, phonon Boltzmann transport with three-phonon scattering and randomly sampled four-phonon processes, after a fit of force constants to given forces (2 atoms, 9,261 three-phonon q-points): 1.8 min on 16 vCPUs (AMD EPYC).", "Together these used 2.0 vCPU-hours."]}}